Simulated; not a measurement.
{"material": "Mg(0001) on C-ended WC(0001) (tungsten carbide structure)", "family": "metal films on conducting carbides and nitrides", "design": {"metal": "Mg(0001)", "substrate": "WC(0001):C"}, "interface": "Mg(0001) on C-ended WC(0001) (tungsten carbide structure)", "metal_structure": "hcp", "model": "A clean film on a clean face, at 0 K. It is strained to a common cell with at least six of its atoms to a layer, and never to a smaller one or a multiple of that, even where the two lattices match, so it usually meets the face at many different sites. The work of adhesion is the work to part them, or twice the metal's surface energy if that is less. The contact angle follows from it by the Young–Dupré equation.", "method": "r²SCAN+rVV10 with PAW at 450 eV, in the DFT code. The learned potential PET-MAD searched for the face's reconstruction and the film's placing, and DFT relaxed the lowest that it found, with the ceramic's lower half held and the film's outer layers rigid. There is no dipole correction. Each material's crystal and surface energy, and an insulator's band edges, were calculated once beforehand, and aren't among this design's timed runs.", "check_against_measurements": {"summary": "The work of adhesion was compared with published wetting, mostly read at second hand (Samsonov 1980, Xiao 1996, Nicholas 1998, Frage 2002, and others). Nearly all is of liquid drops, whose works were divided by 0.78, the median ratio of the liquids' measured tensions to the calculated surface energies. Only six pairs on these crystals were scored, too few for a verdict. Changes between Ag, Cu, Co and Ni on TiN were 0.89 J/m² off, against 1.68 for predicting none. The one change of substrate was 2.7 J/m² off, against a single doubtful angle for Co on ZrN, so the least change is supported only for a change of metal. On TiN and TiC, Ag, Cu, Co and Sn came out 0.5 to 1.2 J/m² too high. Pairs that reacted in the laboratory or were disputed were left out, though some are allowed here, such as Co on TiC. The angle was not scored, and the height is unchecked. Those six are all on the rock salt structure. Two that were found later, Cu on Mo₂C and Ag on Ti₂SnC, were missed by 0.1 and 0.2 J/m². The second was calculated to wet fully, so its value is just twice silver's surface energy. The other structures are unchecked, as are films of Sb, Bi and compounds.", "properties": {"work of adhesion": {"bar": "missed, with an error in a change of 1.30 J/m² where at most 0.45 was allowed, on 4 independent changes where 8 were needed", "least_change_taken_as_resolved": "1.5 J/m²"}}}, "known_limit": "The work to part is the strained film's, while the metal's surface energy is the unstrained one. The contact angle, the cap on the work of adhesion and any interface energy therefore mix the two, and may be biased where the strain changes the film's area by over 5%, as it does in this cell. The size of that bias wasn't calculated.", "caution": "Some of these results are doubtful; see the notes after them.", "work_of_adhesion_J_per_m2": 1.33, "work_to_part_J_per_m2": 4.49, "work_to_part_before_sides_relax_J_per_m2": 5.33, "work_to_part_by_PET_MAD_J_per_m2": 5.13, "given_back_as_sides_relax_J_per_m2": {"film": 0.35, "ceramic": 0.5}, "contact_angle_degrees": 0, "metal_surface_energy_J_per_m2": 0.66, "ceramic_surface_energy_mean_of_both_faces_J_per_m2": 5.39, "first_layer_above_highest_ceramic_atom_angstrom": 1.32, "first_layer_to_nearest_ceramic_atom": {"Mg–W": {"least_angstrom": 2.72, "mean_angstrom": 2.99, "film_atoms": 7, "film_atoms_near_the_least": 7, "near_means_within_angstrom": 0.35}, "Mg–C": {"least_angstrom": 2.1, "mean_angstrom": 2.13, "film_atoms": 7, "film_atoms_near_the_least": 7, "near_means_within_angstrom": 0.35}}, "in_the_top_angstrom_of_a_cell_of_the_bare_face": "1 C", "area_angstrom2": 65.9, "film_principal_strains": [0.0352, 0.0352], "angle_as_laid_between_film_shortest_in_plane_bond_and_face_shortest_repeat_degrees": 19.1, "k_mesh": [4, 4, 1], "structure_relaxed_by_PET_MAD": {"cell_angstrom": [[8.72, 0.0, 0.0], [-4.36, 7.552, 0.0], [0.0, 0.0, 27.094]], "elements": ["W", "W", "W", "W", "W", "W", "W", "W", "W", "C", "C", "C", "C", "C", "C", "C", "C", "C", "W", "W", "W", "W", "W", "W", "W", "W", "W", "C", "C", "C", "C", "C", "C", "C", "C", "C", "W", "W", "W", "W", "W", "W", "W", "W", "W", "C", "C", "C", "C", "C", "C", "C", "C", "C", "Mg", "Mg", "Mg", "Mg", "Mg", "Mg", "Mg", "Mg", "Mg", "Mg", "Mg", "Mg", "Mg", "Mg", "Mg", "Mg", "Mg", "Mg", "Mg", "Mg", "Mg", "Mg", "Mg", "Mg", "Mg", "Mg", "Mg", "Mg"], "positions_angstrom": [[4.36, 7.551, 5.5], [7.266, 2.517, 5.5], [5.813, 5.034, 5.5], [-1.454, 7.551, 5.5], [1.453, 2.517, 5.5], [-0.0, 5.034, 5.5], [1.453, 7.551, 5.5], [4.36, 2.517, 5.5], [2.906, 5.034, 5.5], [-0.0, 1.678, 6.859], [-1.454, 4.195, 6.859], [-2.907, 6.712, 6.859], [2.906, 1.678, 6.859], [1.453, 4.195, 6.859], [-0.0, 6.712, 6.859], [5.813, 1.678, 6.859], [4.36, 4.195, 6.859], [2.906, 6.712, 6.859], [0.0, 0.0, 8.296], [-1.453, 2.517, 8.296], [-2.907, 5.034, 8.296], [2.907, 0.0, 8.296], [1.453, 2.517, 8.296], [-0.0, 5.034, 8.296], [5.813, 0.0, 8.296], [4.36, 2.517, 8.296], [2.907, 5.034, 8.296], [0.001, 1.686, 9.671], [-1.449, 4.197, 9.694], [-2.9, 6.71, 9.671], [2.903, 1.677, 9.684], [1.452, 4.199, 9.694], [-0.0, 6.71, 9.694], [5.818, 1.676, 9.684], [4.362, 4.201, 9.684], [2.902, 6.71, 9.671], [4.363, 7.556, 11.144], [7.269, 2.511, 11.206], [5.813, 5.04, 11.206], [-1.458, 7.561, 11.206], [1.458, 2.516, 11.204], [0.004, 5.038, 11.203], [1.46, 7.559, 11.204], [4.364, 2.52, 11.187], [2.92, 5.042, 11.206], [0.006, 1.642, 12.408], [-1.439, 4.199, 12.468], [-2.94, 6.74, 12.408], [2.9, 1.685, 12.43], [1.458, 4.21, 12.468], [-0.002, 6.713, 12.468], [5.824, 1.674, 12.43], [4.372, 4.211, 12.43], [2.95, 6.742, 12.408], [4.386, 10.784, 13.758], [7.146, 5.929, 13.758], [8.705, 8.403, 13.762], [11.646, 3.375, 13.763], [10.283, 5.965, 13.756], [10.184, 10.896, 13.762], [4.364, 7.562, 13.858], [5.658, 9.004, 16.37], [3.094, 11.2, 16.531], [8.15, 6.84, 16.532], [8.725, 10.077, 16.509], [10.568, 4.641, 16.532], [11.188, 7.956, 16.369], [4.969, 5.719, 16.369], [4.99, 10.798, 19.032], [6.859, 5.404, 19.032], [7.481, 8.64, 19.032], [12.464, 4.325, 19.032], [9.973, 6.483, 19.032], [10.596, 9.719, 19.032], [4.367, 7.562, 19.032], [5.613, 9.0, 21.594], [3.121, 11.158, 21.594], [8.104, 6.842, 21.594], [8.727, 10.079, 21.594], [10.596, 4.685, 21.594], [11.219, 7.921, 21.594], [4.99, 5.764, 21.594]]}, "structure_relaxed_by_DFT": {"cell_angstrom": [[8.72, 0.0, 0.0], [-4.36, 7.552, 0.0], [0.0, 0.0, 27.094]], "elements": ["W", "W", "W", "W", "W", "W", "W", "W", "W", "C", "C", "C", "C", "C", "C", "C", "C", "C", "W", "W", "W", "W", "W", "W", "W", "W", "W", "C", "C", "C", "C", "C", "C", "C", "C", "C", "W", "W", "W", "W", "W", "W", "W", "W", "W", "C", "C", "C", "C", "C", "C", "C", "C", "C", "Mg", "Mg", "Mg", "Mg", "Mg", "Mg", "Mg", "Mg", "Mg", "Mg", "Mg", "Mg", "Mg", "Mg", "Mg", "Mg", "Mg", "Mg", "Mg", "Mg", "Mg", "Mg", "Mg", "Mg", "Mg", "Mg", "Mg", "Mg"], "positions_angstrom": [[4.36, 7.551, 5.5], [7.266, 2.517, 5.5], [5.813, 5.034, 5.5], [-1.454, 7.551, 5.5], [1.453, 2.517, 5.5], [-0.0, 5.034, 5.5], [1.453, 7.551, 5.5], [4.36, 2.517, 5.5], [2.906, 5.034, 5.5], [-0.0, 1.678, 6.859], [-1.454, 4.195, 6.859], [-2.907, 6.712, 6.859], [2.906, 1.678, 6.859], [1.453, 4.195, 6.859], [-0.0, 6.712, 6.859], [5.813, 1.678, 6.859], [4.36, 4.195, 6.859], [2.906, 6.712, 6.859], [0.0, 0.0, 8.296], [-1.453, 2.517, 8.296], [-2.907, 5.034, 8.296], [2.907, 0.0, 8.296], [1.453, 2.517, 8.296], [0.0, 5.034, 8.296], [5.813, 0.0, 8.296], [4.36, 2.517, 8.296], [2.907, 5.034, 8.296], [0.0, 1.681, 9.649], [-1.451, 4.194, 9.664], [-2.906, 6.71, 9.649], [2.903, 1.677, 9.658], [1.451, 4.198, 9.664], [-0.003, 6.71, 9.664], [5.814, 1.676, 9.658], [4.36, 4.198, 9.658], [2.902, 6.712, 9.649], [4.358, 7.551, 11.114], [7.264, 2.508, 11.162], [5.808, 5.033, 11.16], [-1.462, 7.555, 11.162], [1.453, 2.514, 11.16], [-0.002, 5.034, 11.159], [1.452, 7.554, 11.16], [4.358, 2.516, 11.156], [2.911, 5.037, 11.162], [-0.002, 1.638, 12.354], [-1.451, 4.188, 12.421], [-2.944, 6.731, 12.353], [2.887, 1.678, 12.371], [1.455, 4.203, 12.422], [-0.012, 6.712, 12.421], [5.819, 1.664, 12.371], [4.366, 4.209, 12.37], [2.938, 6.732, 12.353], [4.384, 10.779, 13.721], [7.141, 5.916, 13.721], [8.696, 8.4, 13.725], [11.643, 3.372, 13.725], [10.268, 5.961, 13.72], [10.175, 10.887, 13.725], [4.359, 7.551, 13.834], [5.637, 8.993, 16.348], [3.09, 11.208, 16.489], [8.154, 6.838, 16.489], [8.724, 10.076, 16.452], [10.562, 4.635, 16.489], [11.202, 7.947, 16.348], [4.97, 5.736, 16.351], [4.989, 10.796, 18.992], [6.858, 5.402, 18.992], [7.481, 8.639, 18.992], [12.464, 4.323, 18.992], [9.972, 6.481, 18.992], [10.595, 9.718, 18.992], [4.366, 7.56, 18.992], [5.612, 8.998, 21.555], [3.121, 11.156, 21.555], [8.104, 6.841, 21.555], [8.726, 10.077, 21.555], [10.595, 4.683, 21.555], [11.218, 7.919, 21.555], [4.989, 5.762, 21.555]]}, "work_of_adhesion_is_capped": "The calculated work to part is larger than the metal's own work of cohesion, so the work of adhesion is the latter. The work to part is the interface's, and a margin of under about 0.1 J/m² doesn't settle which would break first.", "notes_on_the_results": {"warnings": ["The first layer's atoms have moved sideways against one another by 0.9 Å in rms, so that layer has turned or rearranged under the rest of the film, and the results are for that structure. In PET-MAD this placing takes 5.13 J/m² to part, against a median of 5.13 for all 16."]}, "run_times": ["search of a film's placings with PET-MAD (82 atoms): 96 s on 16 vCPUs (AMD EPYC).", "r²SCAN+rVV10 relaxation of a slab, 5 runs (28 to 82 atoms): 52 to 378 s each on 16 vCPUs (AMD EPYC, Intel Xeon)."]}